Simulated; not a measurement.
{"series": "Wurtzites with 1 As on anion sites, in a cell of 48 formula units, stress-free", "what_changes": "the host", "about": "These values are gathered from the members' own records, and the series may have further members that aren't given here. A pair of members is compared in the methods that have both. The methods disagree on it if two put it in opposite orders, each by more than any stated margin, and it's otherwise too close to tell if one is within that margin. Signs are counted likewise. A percentage is null where the mean size is within the margin. Agreement between methods doesn't show that they're right.", "quantities": [{"quantity": "the rock salt phase's energy over the wurtzite phase's, in meV per formula unit", "methods_and_checks": ["DFT, from structures that the learned potential PET-MAD proposed. Each semilocal functional has its own relaxations, and any other method is a single point on those of r²SCAN+rVV10. Rock salt's cations are always quasi-random. The nearest checks against measurements follow, for r²SCAN+rVV10. The dopant's share past which rock salt is lower than wurtzite, against where it first appears in films: 33% off on 4 values (mark 25%). This missed our marks. It's 49% against 35 to 40% in AlScN, 37% against 58% in ZnMgO, and 19% against 30% in AlCrN."], "members": [{"member": "AlN", "r²SCAN+rVV10": 366.1, "r²SCAN": 406.9, "PBEsol": 269.2, "LDA": 257.4, "HSE06": 356.8}, {"member": "GaN", "r²SCAN+rVV10": 920.3, "r²SCAN": 975.0, "PBEsol": 882.1, "LDA": 903.2, "HSE06": 985.1}, {"member": "Al0.75Sc0.25N", "r²SCAN+rVV10": 226.1, "r²SCAN": 269.6, "PBEsol": 138.9, "LDA": 120.5, "HSE06": 230.3}, {"member": "Al0.67Sc0.33N", "r²SCAN+rVV10": 162.5, "r²SCAN": 206.4, "PBEsol": 84.4, "LDA": 63.5, "HSE06": 171.3}], "agreement": {"margin": 2.0, "all methods": {"on_each_member's_sign": {"agree": 4, "disagree": 0}, "on_each_pair's_order": {"agree": 6, "disagree": 0}}, "r²SCAN against r²SCAN+rVV10": {"on_each_member's_sign": {"agree": 4, "disagree": 0}, "on_each_pair's_order": {"agree": 6, "disagree": 0}, "mean_difference": 45.7, "mean_absolute_difference_as_percent_of_the_mean_size": 10.9, "mean_absolute_difference_in_changes_between_members_as_percent_of_their_mean_size": 1.7}, "PBEsol against r²SCAN+rVV10": {"on_each_member's_sign": {"agree": 4, "disagree": 0}, "on_each_pair's_order": {"agree": 6, "disagree": 0}, "mean_difference": -75.1, "mean_absolute_difference_as_percent_of_the_mean_size": 17.9, "mean_absolute_difference_in_changes_between_members_as_percent_of_their_mean_size": 7.7}, "LDA against r²SCAN+rVV10": {"on_each_member's_sign": {"agree": 4, "disagree": 0}, "on_each_pair's_order": {"agree": 6, "disagree": 0}, "mean_difference": -82.6, "mean_absolute_difference_as_percent_of_the_mean_size": 19.7, "mean_absolute_difference_in_changes_between_members_as_percent_of_their_mean_size": 11.7}, "HSE06 against r²SCAN+rVV10": {"on_each_member's_sign": {"agree": 4, "disagree": 0}, "on_each_pair's_order": {"agree": 6, "disagree": 0}, "mean_difference": 17.1, "mean_absolute_difference_as_percent_of_the_mean_size": 5.2, "mean_absolute_difference_in_changes_between_members_as_percent_of_their_mean_size": 9.4}}}, {"quantity": "the wurtzite phase's gap, in eV", "methods_and_checks": ["DFT, from structures that the learned potential PET-MAD proposed. Each semilocal functional has its own relaxations, and any other method is a single point on those of r²SCAN+rVV10. The gap counts a defect's level. The nearest checks against measurements follow. The HSE06 gap, against AlScN, AlBN, AlYN and ZnMgO films: 12% off on 13 values (mark 10%); the changes are 39% off; 7 of 8 go the right way. This missed our marks."], "members": [{"member": "AlN", "r²SCAN+rVV10": 3.77, "r²SCAN": 3.79, "PBEsol": 3.05, "LDA": 3.28, "HSE06": 4.38}, {"member": "GaN", "r²SCAN+rVV10": 1.87, "r²SCAN": 1.86, "PBEsol": 1.39, "LDA": 1.61, "HSE06": 2.66}, {"member": "Al0.75Sc0.25N", "r²SCAN+rVV10": 3.09, "r²SCAN": 3.12, "PBEsol": 2.64, "LDA": 2.59, "HSE06": 3.85}, {"member": "Al0.67Sc0.33N", "r²SCAN+rVV10": 2.93, "r²SCAN": 2.96, "PBEsol": 2.49, "LDA": 2.42, "HSE06": 3.68}], "agreement": {"margin": 0.03, "all methods": {"on_each_member's_sign": {"agree": 4, "disagree": 0}, "on_each_pair's_order": {"agree": 6, "disagree": 0}}, "r²SCAN against r²SCAN+rVV10": {"on_each_member's_sign": {"agree": 4, "disagree": 0}, "on_each_pair's_order": {"agree": 6, "disagree": 0}, "mean_difference": 0.0175, "mean_absolute_difference_as_percent_of_the_mean_size": 0.8, "mean_absolute_difference_in_changes_between_members_as_percent_of_their_mean_size": 2.2}, "PBEsol against r²SCAN+rVV10": {"on_each_member's_sign": {"agree": 4, "disagree": 0}, "on_each_pair's_order": {"agree": 6, "disagree": 0}, "mean_difference": -0.522, "mean_absolute_difference_as_percent_of_the_mean_size": 17.9, "mean_absolute_difference_in_changes_between_members_as_percent_of_their_mean_size": 14.8}, "LDA against r²SCAN+rVV10": {"on_each_member's_sign": {"agree": 4, "disagree": 0}, "on_each_pair's_order": {"agree": 6, "disagree": 0}, "mean_difference": -0.44, "mean_absolute_difference_as_percent_of_the_mean_size": 15.1, "mean_absolute_difference_in_changes_between_members_as_percent_of_their_mean_size": 13.0}, "HSE06 against r²SCAN+rVV10": {"on_each_member's_sign": {"agree": 4, "disagree": 0}, "on_each_pair's_order": {"agree": 6, "disagree": 0}, "mean_difference": 0.728, "mean_absolute_difference_as_percent_of_the_mean_size": 25.0, "mean_absolute_difference_in_changes_between_members_as_percent_of_their_mean_size": 9.4}}}, {"quantity": "the barrier to uniform reversal by the layered hexagonal structure, in meV per formula unit", "methods_and_checks": ["DFT, from structures that the learned potential PET-MAD proposed. Each semilocal functional has its own relaxations, and any other method is a single point on those of r²SCAN+rVV10. A barrier is its top over the starting state, so it leaves out the larger climb from any lower structure on the way. Barriers have no measured values. The nearest checks against measurements follow, for r²SCAN+rVV10. The steepest slope of a uniform reversal's energy against its polarisation, in stress-free cells, against alloy films' coercive fields: 4.0 times as large on 9 values (mark 50%). This missed our marks. In clamped AlScN it's 6 times. Films switch by nuclei and moving walls. That slope's relative changes, against those of coercive fields: the changes are 39% off; 12 of 14 go the right way. This met our marks."], "members": [{"member": "AlN", "r²SCAN+rVV10": 249.8, "r²SCAN": 259.2, "PBEsol": 216.6, "LDA": 215.9, "HSE06": 248.8}, {"member": "GaN", "r²SCAN+rVV10": 492.3, "r²SCAN": 495.6, "PBEsol": 468.9, "LDA": 488.3, "HSE06": 491.1}, {"member": "Al0.75Sc0.25N", "r²SCAN+rVV10": 164.0, "r²SCAN": 173.6, "PBEsol": 126.4, "LDA": 121.0, "HSE06": 163.2}, {"member": "Al0.67Sc0.33N", "r²SCAN+rVV10": 127.0, "r²SCAN": 136.5, "PBEsol": 91.8, "LDA": 85.1, "HSE06": 126.5}], "agreement": {"margin": 2.0, "all methods": {"on_each_member's_sign": {"agree": 4, "disagree": 0}, "on_each_pair's_order": {"agree": 6, "disagree": 0}}, "r²SCAN against r²SCAN+rVV10": {"on_each_member's_sign": {"agree": 4, "disagree": 0}, "on_each_pair's_order": {"agree": 6, "disagree": 0}, "mean_difference": 7.95, "mean_absolute_difference_as_percent_of_the_mean_size": 3.1, "mean_absolute_difference_in_changes_between_members_as_percent_of_their_mean_size": 1.6}, "PBEsol against r²SCAN+rVV10": {"on_each_member's_sign": {"agree": 4, "disagree": 0}, "on_each_pair's_order": {"agree": 6, "disagree": 0}, "mean_difference": -32.4, "mean_absolute_difference_as_percent_of_the_mean_size": 12.5, "mean_absolute_difference_in_changes_between_members_as_percent_of_their_mean_size": 3.8}, "LDA against r²SCAN+rVV10": {"on_each_member's_sign": {"agree": 4, "disagree": 0}, "on_each_pair's_order": {"agree": 6, "disagree": 0}, "mean_difference": -30.7, "mean_absolute_difference_as_percent_of_the_mean_size": 11.9, "mean_absolute_difference_in_changes_between_members_as_percent_of_their_mean_size": 10.6}, "HSE06 against r²SCAN+rVV10": {"on_each_member's_sign": {"agree": 4, "disagree": 0}, "on_each_pair's_order": {"agree": 6, "disagree": 0}, "mean_difference": -0.875, "mean_absolute_difference_as_percent_of_the_mean_size": 0.3, "mean_absolute_difference_in_changes_between_members_as_percent_of_their_mean_size": 0.2}}}, {"quantity": "the barrier on the lowest free path found, in meV per formula unit", "methods_and_checks": ["DFT, from structures that the learned potential PET-MAD proposed. Each semilocal functional has its own relaxations, and any other method is a single point on those of r²SCAN+rVV10. A barrier is its top over the starting state, so it leaves out the larger climb from any lower structure on the way. On a free path the rows of atoms needn't reverse in step, so its barrier depends on the cell's size. The main method is r²SCAN+rVV10. The other methods have only the saddle that is highest in the main one. Barriers have no measured values. The nearest checks against measurements follow, for r²SCAN+rVV10. The steepest slope of a uniform reversal's energy against its polarisation, in stress-free cells, against alloy films' coercive fields: 4.0 times as large on 9 values (mark 50%). This missed our marks. In clamped AlScN it's 6 times. Films switch by nuclei and moving walls. That slope's relative changes, against those of coercive fields: the changes are 39% off; 12 of 14 go the right way. This met our marks."], "members": [{"member": "AlN", "r²SCAN+rVV10": 88.3, "r²SCAN": 84.8, "PBEsol": 86.6, "LDA": 89.8, "HSE06": 85.8}, {"member": "GaN", "r²SCAN+rVV10": 115.9, "r²SCAN": 109.0, "PBEsol": 108.8, "LDA": 116.7, "HSE06": 105.3}, {"member": "Al0.75Sc0.25N", "r²SCAN+rVV10": 67.9, "r²SCAN": 65.6, "PBEsol": 65.6, "LDA": 67.5, "HSE06": 65.0}, {"member": "Al0.67Sc0.33N", "r²SCAN+rVV10": 58.8, "r²SCAN": 57.0, "PBEsol": 56.4, "LDA": 57.0, "HSE06": 56.3}], "agreement": {"margin": 2.0, "all methods": {"on_each_member's_sign": {"agree": 4, "disagree": 0}, "on_each_pair's_order": {"agree": 6, "disagree": 0}}, "r²SCAN against r²SCAN+rVV10": {"on_each_member's_sign": {"agree": 4, "disagree": 0}, "on_each_pair's_order": {"agree": 6, "disagree": 0}, "mean_difference": -3.63, "mean_absolute_difference_as_percent_of_the_mean_size": 4.4, "mean_absolute_difference_in_changes_between_members_as_percent_of_their_mean_size": 8.6}, "PBEsol against r²SCAN+rVV10": {"on_each_member's_sign": {"agree": 4, "disagree": 0}, "on_each_pair's_order": {"agree": 6, "disagree": 0}, "mean_difference": -3.38, "mean_absolute_difference_as_percent_of_the_mean_size": 4.1, "mean_absolute_difference_in_changes_between_members_as_percent_of_their_mean_size": 8.5}, "LDA against r²SCAN+rVV10": {"on_each_member's_sign": {"agree": 4, "disagree": 0}, "on_each_pair's_order": {"agree": 6, "disagree": 0}, "mean_difference": 0.025, "mean_absolute_difference_as_percent_of_the_mean_size": 1.4, "mean_absolute_difference_in_changes_between_members_as_percent_of_their_mean_size": 5.8}, "HSE06 against r²SCAN+rVV10": {"on_each_member's_sign": {"agree": 4, "disagree": 0}, "on_each_pair's_order": {"agree": 6, "disagree": 0}, "mean_difference": -4.63, "mean_absolute_difference_as_percent_of_the_mean_size": 5.6, "mean_absolute_difference_in_changes_between_members_as_percent_of_their_mean_size": 12.9}}}, {"quantity": "the polarisation that reverses by the layered hexagonal structure, in μC/cm²", "methods_and_checks": ["DFT, from structures that the learned potential PET-MAD proposed. Each semilocal functional has its own relaxations, and any other method is a single point on those of r²SCAN+rVV10. The nearest checks against measurements follow, for r²SCAN+rVV10. The polarisation, against the remanent one of AlScN, AlBN, AlYN, AlGdN, GaScN and ZnMgO films: 7% off on 15 values (mark 10%); the changes are 37% off; 6 of 6 go the right way. This met our marks."], "members": [{"member": "AlN", "r²SCAN+rVV10": 133.1, "r²SCAN": 132.8, "PBEsol": 131.9, "LDA": 134.1}, {"member": "GaN", "r²SCAN+rVV10": 132.8, "r²SCAN": 132.1, "PBEsol": 132.4, "LDA": 135.1}, {"member": "Al0.75Sc0.25N", "r²SCAN+rVV10": 113.1, "r²SCAN": 113.5, "PBEsol": 111.9, "LDA": 113.0}, {"member": "Al0.67Sc0.33N", "r²SCAN+rVV10": 107.0, "r²SCAN": 107.6, "PBEsol": 105.2, "LDA": 105.6}], "agreement": {"margin": 0.3, "all methods": {"on_each_member's_sign": {"agree": 4, "disagree": 0}, "on_each_pair's_order": {"agree": 5, "disagree": 1}}, "r²SCAN against r²SCAN+rVV10": {"on_each_member's_sign": {"agree": 4, "disagree": 0}, "on_each_pair's_order": {"agree": 5, "disagree": 0, "too_close_to_tell": 1}, "mean_difference": 0.0, "mean_absolute_difference_as_percent_of_the_mean_size": 0.4, "mean_absolute_difference_in_changes_between_members_as_percent_of_their_mean_size": 4.7}, "PBEsol against r²SCAN+rVV10": {"on_each_member's_sign": {"agree": 4, "disagree": 0}, "on_each_pair's_order": {"agree": 5, "disagree": 0, "too_close_to_tell": 1}, "mean_difference": -1.15, "mean_absolute_difference_as_percent_of_the_mean_size": 0.9, "mean_absolute_difference_in_changes_between_members_as_percent_of_their_mean_size": 4.3}, "LDA against r²SCAN+rVV10": {"on_each_member's_sign": {"agree": 4, "disagree": 0}, "on_each_pair's_order": {"agree": 5, "disagree": 0, "too_close_to_tell": 1}, "mean_difference": 0.45, "mean_absolute_difference_as_percent_of_the_mean_size": 1.0, "mean_absolute_difference_in_changes_between_members_as_percent_of_their_mean_size": 12.4}}}]}